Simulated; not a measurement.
{"formula": "Na2Ba6Mn2Ru2O17", "space_group": "P6_3/mmc", "property": "Bader charges", "method": {"name": "r²SCAN+U (U = 1.7 eV on Mn), with Bader's analysis of the density", "program": "our DFT code", "known_error": "In our tests on over 100 crystals, our DFT code's and VASP's mean charges of an element differed by 0.01 e in the median, and by about 0.3 e at most, in perchlorates, where our DFT code's match a calculation with all the electrons."}, "notes": ["Sites are numbered by element in the order of the structure's list, and are given only where an element's atoms differ by 0.05 e or more.", "A Bader charge is not an oxidation state: in a salt it's usually smaller, and in an alloy it also counts how the atoms share the space.", "Our own script averages the atoms' charges, and gives any maximum of the density on a bond between two like atoms of a non-metal or metalloid to those atoms.", "The remaining notes are on the crystal's structure and ground state.", "r²SCAN+U can choose the wrong magnetic order, or give one to a crystal that really has none."], "caution": "The crystal's structure or ground state is in some doubt; see the notes after the results.", "values": {"mean_charges_e": {"Na": 0.88, "Ba": 1.62, "Mn": 1.94, "Ru": 2.01, "O": -1.14}, "charges_of_unlike_sites_e": {"Ba1": 1.66, "Ba2": 1.61, "Ba3": 1.61, "Ba4": 1.61, "O1": -1.07, "O2": -1.2, "O3": -1.15, "O4": -1.13}, "mean_basin_volumes_Å3": {"Na": 7.3, "Ba": 23.4, "Mn": 7.6, "Ru": 9.6, "O": 14.5}}, "structure": {"cell": {"a": 5.829, "c": 29.61}, "sites": [["Na", "4e", 0, 0, 0.1245], ["Ba", "2a", 0, 0, 0], ["Ba", "2b", 0, 0, 0.25], ["Ba", "4f", "1/3", "2/3", 0.0924], ["Ba", "4f", "1/3", "2/3", 0.6784], ["Mn", "4f", "1/3", "2/3", 0.5524], ["Ru", "4f", "1/3", "2/3", 0.2046], ["O", "4f", "1/3", "2/3", 0.0039], ["O", "6h", 0.4876, 0.9752, 0.25], ["O", "12k", 0.1774, 0.3548, 0.1701], ["O", "12k", 0.1769, 0.3538, 0.5734]], "relaxed_in": "r²SCAN+U (U = 1.7 eV on Mn)", "starting_structure": "a measured one from the Crystallography Open Database"}, "ground_state": {"method": "r²SCAN+U", "program": "our DFT code", "energy_above_hull_meV_per_atom": 0, "magnetic_order": "antiferromagnetic"}, "notes_on_the_results": {"notes": ["The remaining notes are on the crystal's structure and ground state.", "The crystal has moments on Ru, which has no U, and in our tests on such compounds the gap in r²SCAN+U was typically a third of HSE06's.", "The ground state leaves out spin–orbit coupling, which is strong on Ru, and can change or remove the moments, and with them the order and any gap."]}, "run_times": {"this_property": ["Our DFT code, r²SCAN+U single point with Bader charges (116 atoms, 48 k-points, spin-polarised): 19 min on 32 vCPUs (Intel Xeon)."]}}